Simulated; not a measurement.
{"formula": "Ba3CaBi2O9", "space_group": "P-3m1", "property": "orbital make-up of the electronic states", "method": {"name": "r²SCAN, with Löwdin's projections of the states", "program": "our DFT code", "known_error": "In our tests on 61 crystals, our DFT code and VASP agreed within 0.05 eV on a centre and 1 point on a share nine times in ten, but another choice of orbitals often changes a share by 10 to 60% of itself, and typically moves a centre by 0.1 eV, or by 0.3 for an early metal's d and 0.7 for a metal's p."}, "notes": ["Our DFT code projects the states on free atoms' orbitals, made orthogonal by Löwdin's method, and our own script averages over energy, so counts and shares are approximate.", "A shell's centre is the mean energy of the middle 80% of its filled states, over all its element's atoms, and its marks are the means around their 10% and 90% points. Its count includes its share of the bonds, so a formally empty shell has one too.", "What a shell has below the lowest energy that is counted, as in the 2s bands of N, O and F, is left out, so its count can be short.", "Energies are from the valence-band top, and states are counted down to −12 eV, or −17 for Ba 5p and Bi 6s. A shell may have gaps between its marks, so its centre is a mean and needn't be a level. Weight in a distant band can pull a mark far out, and the centre too.", "The shares of the highest filled and the lowest empty state are means over any states that are degenerate with them. Those within 0.3 eV can differ, since a flatter band nearby can outweigh that state.", "The rest of the states lies in shells that aren't named, such as most elements' outer s, or in no orbital, as between the atoms. Most metals' empty p shells aren't projected on, so their neighbours' counts and shares take in part of that weight.", "The empty d shells of Ba and Ca are projected on for the shares, and not for the counts.", "The d shells of Ba and Ca are wide enough to take in part of the neighbours' states, so their weight in the filled states can be too high.", "These states are calculated without spin–orbit coupling, which would split Ba 5p and Bi 6p."], "caution": "The crystal's structure or ground state is in some doubt; see the notes after the results.", "values": {"filled_shells": {"Ba 5p": {"electrons_per_atom": 5.9, "centre_eV": -10.73, "lower_mark_eV": -10.9, "upper_mark_eV": -10.5}, "Bi 6s": {"electrons_per_atom": 0.9, "centre_eV": -8.37, "lower_mark_eV": -9.5, "upper_mark_eV": -6.8}, "Bi 6p": {"electrons_per_atom": 1.1, "centre_eV": -3.63, "lower_mark_eV": -5.6, "upper_mark_eV": -2.1}, "O 2p": {"electrons_per_atom": 5.2, "centre_eV": -1.45, "lower_mark_eV": -4.1, "upper_mark_eV": -0.4}}, "shares_within_0.3_eV_of_the_valence_band_top_percent": {"O 2p": 97, "Ba 5d": 2, "the rest": 2}, "shares_within_0.3_eV_of_the_conduction_band_bottom_percent": {"O 2p": 48, "Bi 6s": 25, "Bi 6p": 9, "the rest": 18}, "shares_of_the_highest_filled_state_percent": {"O 2p": 99, "the rest": 1}, "shares_of_the_lowest_empty_state_percent": {"O 2p": 43, "Bi 6s": 26, "Bi 6p": 10, "Ca 3d": 1, "the rest": 21}}, "structure": {"cell": {"a": 6.065, "c": 7.454}, "sites": [["Ba", "1a", 0, 0, 0], ["Ba", "2d", "1/3", "2/3", 0.3392], ["Ca", "1b", 0, 0, 0.5], ["Bi", "2d", "1/3", "2/3", 0.8301], ["O", "3e", 0.5, 0, 0], ["O", "6i", 0.1716, 0.8284, 0.6794]], "relaxed_in": "r²SCAN", "starting_structure": "a calculated one from the Alexandria database"}, "ground_state": {"method": "r²SCAN", "program": "our DFT code", "energy_above_hull_meV_per_atom": 7, "magnetic_order": "none"}, "notes_on_the_results": {"notes": ["The highest energy at which Ba 5p holds most of the states is −10.50 eV, and the next band begins 0.60 eV above that.", "The remaining notes are on the crystal's structure and ground state.", "The crystal lies 7 meV per atom above another structure of this formula, one from the Materials Project in space group Immm.", "At its size, the gap in r²SCAN is typically 20 to 40% too narrow, by our tests, and can be under half the real one."]}, "run_times": {"this_property": ["Our DFT code, r²SCAN single point with density of states, 2 runs (15 atoms, 144 k-points, 968-point k-mesh for the density of states): 17 to 19 s each on 16 vCPUs (AMD EPYC).", "Of these, the runs added for the analysis of the shells (methods run: r²SCAN) used 5.1 vCPU-minutes.", "Of these, the runs added for the analysis of the band edges (methods run: r²SCAN) used 4.5 vCPU-minutes.", "A calculation may also rest on runs that weren't added for it."]}}